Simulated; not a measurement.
{"film": "amorphous In–Ga oxide (In:Ga = 1:5)", "defect": "one H in an oxygen vacancy", "method": "Plane-wave PAW DFT in VASP 6.6.1, with the potentials In_d, Ga_d_GW, Zn, O and H, at 450 eV, in a periodic amorphous cell of about 72 metal atoms, made self-consistent at the one k-point (¼, ¼, ¼). Each run begins with a rough one in PBEsol, which in a charged cell gives a BRMIX warning, as it starts from neutral atoms. Every run is a single point at a structure that r²SCAN relaxed in our DFT code, in a cell that a learned potential had quenched. A defect's structure is a minimum from a search about one site. It needn't be the lowest there, nor its charge the stable one. The cell has one defect for about 100 O, and a uniform background cancels any charge. Its O are matched to the perfect film's by the least movement, which also names any vacant site, and a distance from the defect is from the nearest of that site and its H. r²SCAN and LAK are meta-GGAs, and HSE06 is a screened hybrid. A quadrupole coupling, as NMR sees it, is C_Q = eQV_zz/h, where V_zz is the largest principal value in size of the electric field gradient at the nucleus, with the atoms at rest and no spin. η is that tensor's asymmetry, from 0 to 1, and near 1 the sign of C_Q means little. Q is 2.85783 for ²H, −25.58 for ¹⁷O, 772 for ¹¹⁵In, 107 for ⁷¹Ga and 122 for ⁶⁷Zn, in mb (Pyykkö, Mol. Phys. 116, 1328, 2018), the last good to 8%. The cores are frozen, so their polarisation is left out. The atoms described are any H, any hydroxyl's O, the nearest metal to any H on metal and, where electrons are trapped, the nearby metal or pair of metals whose spheres gain most s electrons in r²SCAN. Beside an H, those must also match the metals that hold the electrons in our DFT code. If that leaves no O or no metal, the most changed one is added, which is that within 4 Å whose 1s level the defect moves most, up or down. In, Ga and Zn count as bonded to O within 2.65, 2.35 and 2.5 Å, and to H within 2.45, 2.2 and 2.25, and H to O within 1.3.", "film's_making": "The film is modelled by 8 cubic, periodic and stoichiometric cells of 180 atoms, with no surface and no hydrogen of their own. A learned potential cooled each from a melt, at 10 K/ps from 1,900 to 700 K, at no pressure. r²SCAN relaxed the cells to zero pressure, though a cube keeps a shear stress of about 1 GPa, and aged them: it put a vacancy (neutral, and +2) or a proton at each O, or a hydride beside each metal atom, relaxed, undid that and relaxed again, and kept any form that was over 0.04 eV lower with no O–O or metal–metal bond. A wider search can still find lower ones. A sputtered or ALD film isn't made so, and its structure may differ.", "known_errors": "Against PySCF's r²SCAN with all electrons in 11 small molecules, the gradients at In, Ga and Zn were on average 10 to 12% too small with the usual potentials, and 2 to 4% with semicore ones, which free the next s and p shells. With either they were about 4% too small at O, and 3% too large at H. In four cells of amorphous InGaZnO₄, semicore potentials raised In's by 10%, Ga's by 9% and Zn's by 4%. No value here is corrected for that. In five defects' cells with the usual potentials, a cutoff of 600 eV or four k-points moved an element's in r²SCAN by under 1% on average. No larger cell was tried, and no second code has repeated a film.", "lab_check": "Against seven measured couplings of Zn, Ga and O in crystalline oxides and hydroxides, r²SCAN's median miss was 20%, which misses our bar of 15%, LAK's 20% and HSE06's 18%. r²SCAN's were 20 to 26% too small at three Ga, 43% at the one Zn, and up to 17% too large at three O. With semicore potentials, which we tried afterwards, its median miss was 18%. We found none at In or H, or in a film.", "series": "Quadrupole couplings: single H atoms in oxygen vacancies in amorphous In–Ga oxide (In:Ga = 1:5)", "cell": {"name": "cell 8, site 93", "atoms_with_no_defect": "In12 Ga60 O108", "side_Å": 12.98, "film's_density_g/cm³": 5.5}, "charge": "−1", "hydrogen_is": "H on metal", "metals_about_the_vacant_site_in_the_perfect_film": "InGa2", "atoms_within_4_Å_of_the_defect_or_described_below,_by_their_numbers_in_this_cell,_xyz_in_Å": "the vacant site: -0.02 -0.68 -0.10; H 179: 0.00 0.00 0.00; Ga 16: -1.21 0.71 0.62; In 2: -0.96 -2.21 0.29; Ga 21: 0.92 -2.30 -1.32; O 148: -2.23 -0.83 1.25; O 157: 0.58 2.56 0.13; O 103: 1.62 0.35 2.24; O 123: 1.67 1.03 -2.01; O 137: -2.07 1.84 -0.56; O 90: -0.94 1.71 2.16; O 113: 2.70 -1.74 -1.07; O 85: 0.15 -2.59 2.31; O 76: 0.71 -1.76 -3.04; Ga 40: 0.69 -0.94 3.07; O 127: -2.62 -1.78 -1.75; Ga 52: 0.54 2.73 1.94; Ga 67: 3.11 0.04 -1.45; Ga 15: -0.81 3.21 -0.97; Ga 17: 2.16 2.54 -1.03; O 107: 3.27 1.25 0.00; O 112: -0.86 0.53 -3.45; In 0: -1.32 -1.60 -3.52; Ga 30: 3.34 0.47 1.70; O 143: 0.79 -4.20 -1.40; O 105: -1.01 -0.44 3.74; O 168: -2.22 -3.92 0.06", "about_this_form": ["Its H is bonded as at charge +1, and metals nearby trap the two further electrons. Except in Ga-rich films with no In, such forms nearly always lie over their site's form at +1 in HSE06, even with the Fermi level at the conduction edge."], "nuclei": [{"nucleus": "²H of atom 179", "is": "an H on metal", "neighbours_(and_how_many_O_each_metal_has)": "Ga at 1.54 Å (3 O), In at 2.43 Å (3 O); nearest O at 2.62 and 2.68 Å", "C_Q_MHz": {"r²SCAN": 0.081, "LAK": 0.084, "HSE06": 0.081}, "η": {"r²SCAN": 0.12, "LAK": 0.12, "HSE06": 0.11}}, {"nucleus": "¹⁷O of atom 148", "is": "the most changed O within 4 Å", "neighbours_(and_how_many_O_each_metal_has)": "Ga at 1.95 Å (3 O), Ga at 2.00 Å (5 O), In at 2.10 Å (3 O), In at 2.58 Å (5 O)", "from_the_defect_Å": 2.59, "in_the_perfect_film": "Ga at 1.91 Å (4 O), Ga at 1.97 Å (5 O), In at 2.16 Å (5 O)", "moved_from_there_Å": 0.11, "in_the_perfect_film_in_r²SCAN": {"C_Q_MHz": 5.33, "η": 0.36}, "C_Q_MHz": {"r²SCAN": 4.44, "LAK": 4.24, "HSE06": 4.59}, "η": {"r²SCAN": 0.39, "LAK": 0.36, "HSE06": 0.41}}, {"nucleus": "⁷¹Ga of atom 16", "is": "the nearest metal to an H on metal", "neighbours": "O at 1.85, 1.85 and 1.95 Å; H at 1.54 Å; nearest metal In at 2.95 Å", "from_the_defect_Å": 1.54, "in_the_perfect_film": "O at 1.84, 1.85, 1.87 and 1.91 Å; nearest metal In at 3.04 Å", "moved_from_there_Å": 0.17, "in_the_perfect_film_in_r²SCAN": {"C_Q_MHz": 17.3, "η": 0.57}, "C_Q_MHz": {"r²SCAN": -27.4, "LAK": -27.4, "HSE06": -28.0}, "η": {"r²SCAN": 0.6, "LAK": 0.61, "HSE06": 0.6}}, {"nucleus": "¹¹⁵In of atom 2", "is": "a metal with a share of the trapped electrons", "neighbours": "O at 2.10, 2.14 and 2.34 Å; H at 2.43 Å; nearest metal Ga at 2.48 Å", "from_the_defect_Å": 1.84, "in_the_perfect_film": "O at 2.07, 2.13, 2.14, 2.14 and 2.16 Å; nearest metal Ga at 2.93 Å", "moved_from_there_Å": 0.39, "s_electrons_gained_in_r²SCAN": 0.19, "in_the_perfect_film_in_r²SCAN": {"C_Q_MHz": 202, "η": 0.57}, "C_Q_MHz": {"r²SCAN": -459, "LAK": -469, "HSE06": -483}, "η": {"r²SCAN": 0.6, "LAK": 0.58, "HSE06": 0.6}}, {"nucleus": "⁷¹Ga of atom 21", "is": "a metal with a share of the trapped electrons", "neighbours": "O at 1.81, 1.89 and 1.91 Å; nearest metal In at 2.48 Å", "from_the_defect_Å": 2.23, "in_the_perfect_film": "O at 1.80, 1.82, 1.84 and 1.90 Å; nearest metal In at 2.93 Å", "moved_from_there_Å": 0.81, "s_electrons_gained_in_r²SCAN": 0.11, "in_the_perfect_film_in_r²SCAN": {"C_Q_MHz": 18.6, "η": 0.37}, "C_Q_MHz": {"r²SCAN": -24.4, "LAK": -25.5, "HSE06": -25.0}, "η": {"r²SCAN": 0.18, "LAK": 0.17, "HSE06": 0.19}}], "other_atoms_within_4_Å": {"columns": "the atom (and its neighbours), its distance from the defect in Å, C_Q in MHz in the perfect film in r²SCAN, the same here in r²SCAN, LAK and HSE06, and η here in r²SCAN", "rows": ["O 157 (Ga3) 2.62 4.40 5.41 5.18 5.53 0.50", "O 103 (Ga2) 2.79 -6.23 -5.94 -5.60 -6.15 0.69", "O 123 (InGa2) 2.81 4.06 4.54 4.26 4.72 0.21", "O 137 (Ga3) 2.83 5.69 5.60 5.21 5.82 0.16", "O 90 (Ga3) 2.91 5.62 5.34 4.97 5.55 0.36", "O 113 (Ga3) 3.07 4.54 5.08 4.77 5.21 0.31", "O 85 (InGa2) 3.09 5.42 4.15 3.92 4.35 0.86", "O 76 (In2Ga) 3.21 3.80 3.47 3.22 3.63 0.44", "Ga 40 (4 O) 3.26 -19.3 -19.7 -19.7 -20.6 0.64", "O 127 (InGa2) 3.27 -3.00 -2.71 -2.56 -2.90 0.58", "Ga 52 (4 O) 3.39 22.7 22.0 22.3 22.7 0.79", "Ga 67 (4 O, was 5 O) 3.43 -15.3 14.4 14.5 14.9 0.94", "Ga 15 (5 O) 3.45 16.0 15.8 15.9 16.3 0.51", "Ga 17 (6 O) 3.49 -22.8 -28.8 -29.2 -29.8 0.27", "O 107 (Ga3) 3.50 5.24 5.57 5.30 5.72 0.47", "O 112 (In2Ga) 3.59 5.44 5.60 5.17 5.82 0.50", "In 0 (6 O) 3.77 174 -184 -182 -191 0.77", "Ga 30 (4 O) 3.78 19.2 22.5 22.4 23.3 0.77", "O 143 (Ga3, was InGa2) 3.83 5.35 5.48 5.13 5.67 0.30", "O 105 (InGa2) 3.89 6.16 6.01 5.72 6.15 0.29", "O 168 (InGa2) 3.92 4.97 4.98 4.59 5.20 0.61"]}, "run_times": ["r²SCAN ground state, with core levels and field gradients, in VASP, 2 runs (180 atoms): 675 to 735 s each on 16 vCPUs (AMD EPYC, Intel Xeon).", "LAK ground state, with core levels and field gradients, in VASP (180 atoms): 839 s on 16 vCPUs (Intel Xeon).", "HSE06 ground state, with core levels and field gradients, in VASP (180 atoms): 3,344 s on 16 vCPUs (AMD EPYC)."]}